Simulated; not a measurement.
{"formula": "YRu4P12", "space_group": "Im-3", "property": "optical response and colour of a metal", "method": {"name": "r²SCAN", "program": "dft", "known_error": "In our tests on 21 metals, its reflectance near 633 nm missed the measured one by 4 percentage points in the median, but by 19 to 28 in copper, TiN and AuAl₂, and in an earlier test by 38 in VN."}, "notes": ["The spectrum is that of independent particles, without local fields or spin–orbit coupling. The free electrons' damping isn't calculated, but taken as 0.1 eV. The transitions between bands are smeared by 0.1 eV, and their lifetimes, which would smooth peaks and dips, are left out.", "A reflectance is a flat surface's at normal incidence, and the colour is that of its mirror reflection in daylight. They and ε are means over polarisations. The film is free-standing and has that mean ε, and the sunlight is AM1.5G. The sphere is far smaller than the wavelength, and a value for a range is a mean over photon energy.", "The lowest plasmon is taken as the first energy at which ε₁ rises through zero with an ε₂ under 2, or under 5 if that zero is sharp. The strongest peak of energy loss can lie far higher. Over 8 eV ε₁ often grazes zero, so the plasmon can be many eV wide, and another zero could have counted. Its energy hasn't been tested against measurement."], "values": {"unscreened_plasma_energy_of_free_electrons_eV": 1.62, "lowest_plasmon_eV": 21.9, "interband_onset_eV": 0.32, "reflectance_percent": {"450 nm": 43, "550 nm": 43, "633 nm": 45, "650 nm": 45}, "permittivity_at_633_nm": {"ε1": 20, "ε2": 12}, "interband_ε2": {"0.5 eV": 9.4, "0.75 eV": 13, "1 eV": 5.3, "1.25 eV": 4.9, "1.5 eV": 4.4, "2 eV": 12, "3 eV": 13, "5 eV": 17}, "colour_CIELAB": {"L*": 72, "a*": 1, "b*": 1, "C*": 1}, "sunlight_absorbed_by_an_opaque_piece_percent": 58, "daylight_through_a_10_nm_film_percent": 28, "absorption_of_a_small_sphere_in_water_um2_per_um3": {"400 to 700 nm": 5.7, "700 to 1350 nm": 1.6}, "mean_interband_ε2_from_800_to_2500_nm": 7.5}, "structure": {"cell": {"a": 8.052}, "sites": [["Y", "2a", 0, 0, 0], ["Ru", "8c", 0.25, 0.25, 0.25], ["P", "24g", 0, 0.1427, 0.357]], "relaxed_in": "r²SCAN", "starting_structure": "a calculated one from the Materials Cloud three-dimensional crystals database, as copied in the data set Massive Atomic Diversity"}, "ground_state": {"method": "r²SCAN", "program": "dft", "energy_above_hull_meV_per_atom": 50, "magnetic_order": "none"}, "notes_on_the_results": {"notes": ["The mean ε₁ first rises through zero at 0.29 eV, but with an ε₂ of 9.9 that is too damped to count as a plasmon. The lowest zero that is sharp, or has little loss, is the plasmon at 21.90 eV.", "Up to 8 eV, the mean ε₂ of the transitions between bands has local peaks of 14 at 0.7 eV and 23 at 4.0 eV. It first reaches 1 at 0.32 eV. A clear window, in which it stays under 1 just above the plasmon, is looked for only where the plasmon lies under 5 eV.", "Between 0.5 and 5 eV, a small sphere of it in water absorbs with its most prominent peak at 0.84 eV, where its cross-section for each volume is 2.9 μm² per μm³ and ε is 11 + 9.8i. By 5 eV that cross-section has risen further, to 31. The sphere's plasmon needs ε₁ near −3.5 and a small ε₂."]}, "run_times": {"this_property": ["r²SCAN single point with independent-particle optics (17 atoms, 256 k-points, 104 empty bands): 9.8 min on 4 vCPUs (AMD EPYC)."]}}